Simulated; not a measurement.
{"formula": "CH2N6O2", "space_group": "P-1", "property": "band gap", "method": {"name": "HSE06, without phonons or spin–orbit coupling, but for the values that name the coupling", "program": "dft", "known_error": "In our tests on crystals of molecules or rare-gas atoms, HSE06's gap was 2 to 4.6 eV narrower than our G₀W₀'s and 3.8 narrower than one measured band gap, though 0.3 above one edge of absorption."}, "notes": ["Coordinates of k are in the reciprocal axes of the conventional cell."], "structure": {"cell": {"a": 7.058, "b": 7.686, "c": 9.678, "alpha": 74.1, "beta": 69.17, "gamma": 81.3}, "sites": [["C", "2i", 0.0523, 0.4912, 0.2242], ["C", "2i", 0.2973, -0.002, 0.7493], ["H", "2i", 0.1329, 0.8271, 0.9372], ["H", "2i", 0.2037, 0.6516, 0.2792], ["H", "2i", 0.3492, 0.537, 0.1367], ["H", "2i", 0.361, 0.8926, 0.9425], ["O", "2i", 0.1522, 0.2418, 0.9628], ["O", "2i", 0.2609, 0.7893, 0.3829], ["O", "2i", 0.3653, 0.3719, 0.0111], ["O", "2i", 0.3988, 0.9612, 0.1589], ["N", "2i", 0.0281, 0.3807, 0.147], ["N", "2i", 0.1217, 0.4662, 0.6632], ["N", "2i", 0.145, 0.0016, 0.689], ["N", "2i", 0.1732, 0.096, 0.5577], ["N", "2i", 0.1741, 0.1738, 0.4411], ["N", "2i", 0.19, 0.3317, 0.0373], ["N", "2i", 0.2133, 0.5691, 0.2097], ["N", "2i", 0.2803, 0.5196, 0.6613], ["N", "2i", 0.2666, 0.8899, 0.8853], ["N", "2i", 0.4005, 0.8853, 0.2888], ["N", "2i", 0.4344, 0.5574, 0.6473], ["N", "2i", 0.4507, 0.1033, 0.6587]], "relaxed_in": "r²SCAN+rVV10", "starting_structure": "a measured one from the Crystallography Open Database"}, "values": {"band_gap_eV": 4.65, "gap_type": "indirect", "valence_top_at": "zone-boundary point k = (0.5, 0, 0)", "conduction_bottom_at": "Γ", "least_direct_gap_eV": 4.7, "least_direct_gap_at": "zone-boundary point k = (0, 0, 0.5)", "band_gap_with_spin_orbit_eV": 4.65}, "ground_state": {"method": "r²SCAN+rVV10", "program": "dft", "energy_above_hull_meV_per_atom": 598, "band_gap_eV": 3.52, "magnetic_order": "none"}, "notes_on_the_results": {"notes": ["Spin–orbit coupling doesn't change the gap in r²SCAN on this structure, and so is taken not to change HSE06's.", "The remaining notes are on the crystal's structure and ground state.", "Its volume ends 7% smaller than in the measured structure from which it began. The calculation leaves out thermal and zero-point expansion."]}, "run_times": {"this_property": ["HSE06 single point with band energies (44 atoms, 12 k-points, bands at 4 k-points): 25 s on 16 vCPUs (AMD EPYC).", "r²SCAN single point, 2 runs (44 atoms): 8 s (24 k-points) and 17 s (96 k-points) on 16 vCPUs (AMD EPYC).", "r²SCAN single point with band energies, 2 runs (44 atoms, 24 k-points): 12 s (bands at 30 k-points) and 23 s (bands at 107 k-points) on 16 vCPUs (AMD EPYC).", "r²SCAN+SOC single point with band energies (44 atoms, 24 k-points, with a search for the band edges over many further k-points): 24 s on 16 vCPUs (AMD EPYC).", "Together these used 29 vCPU-minutes.", "Of these, the runs added for a study of the band edges with spin–orbit coupling (methods run: r²SCAN, r²SCAN+SOC) used 22 vCPU-minutes.", "A calculation may also rest on runs that weren't added for it."]}}